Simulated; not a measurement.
{"step": "Ru(EtCp)2* → Ru(cyclo[C(CH2CH3)CCHCHCH])(EtCp)* + H*", "covered_by": "(EtCp)*, 2 in the cell, or 1.2 a nm²", "abbreviations": {"EtCp": "ethylcyclopentadienyl, C7H9"}, "face": "Ru(10-15)", "about": "Part of a network of reactions for the thermal atomic layer deposition of Ru on itself. The slab was cut from the crystal at rev-vdW-DF2's lattice (a = 2.711, c = 4.276 Å), and is 7.2 Å thick, with its lowest 50% of atoms held. It has narrow (0001) terraces, between steps of both close-packed sorts. In rev-vdW-DF2's tests of this slab with Cl, CO and an adatom, a finer k-mesh than the energies' moved an energy of adsorption by up to 0.01 eV (0.6%), a wider cell (where the site was the same) by 0.01 eV (0.6%), and more held layers by 0.13 eV (7.0%), where the percentages are of those energies' mean size.", "method": "Plane-wave PAW DFT in our DFT code. rev-vdW-DF2 made the structures and vibrations, from starts that learned potentials proposed, and r²SCAN+rVV10, optB88-vdW and RPBE are single points on those structures. optB88-vdW is close kin to rev-vdW-DF2, so their agreement shows little. RPBE has no dispersion, so it binds large fragments too weakly, to the slab and to each other. A star marks what is adsorbed. Energies are electronic, with no zero-point energy unless they say so. PET-MAD ran with D3 dispersion. The slab is Ru100, with its lowest 50 atoms held, in a cell of 1.69 nm² by 25 Å, with a dipole correction. Its k-mesh is 2×2 shifted for structures and 2×2 shifted for energies, which are extrapolated from a Gaussian smearing of 0.2 eV. Each energy had a search for lower electronic states. rev-vdW-DF2's also tested for a magnet, and the other methods have spin only where it found one. In a bond or a structure the slab's atoms are marked (s) and the layer's (l), and z is from the slab's highest atom under the layer alone. Atoms count as bonded within 1.22 times the sum of their covalent radii plus 0.1 Å, and hollows of different stacking aren't told apart. Wavenumbers are with the slab held still, so by the reduced mass the stretch of a bond to one of its atoms is too low, by up to about half where that atom is much the lighter. The layer is held still too, so the stretch of a heavy atom's bond to one of its light atoms can be several times too low. The layer's copies are spectators, and whatever the equation names is added to them. Every structure has that same count, which stay whole on the slab but are arranged anew, and its energy is taken against the layer alone, as its own search arranged it, which needn't be the lowest way. What is added can squeeze the spectators into the rest of a small cell, which can cost more than on a wide face at this coverage. Only a metal atom that is added, bare or in a complex, may bond to spectators, and not if one of its ligands is their like. Any other bond to one counts as another species, and so as another step. Whether such a layer would form, or last at a process's temperature, isn't tested here. Each reactant and product is at its lowest found, in a cell of its own with the whole layer. But Ru(EtCp)2* was sought by landing the free molecule, so a lower form may lie behind a barrier. A path may pass through such a form, and the values still count from the given one.", "the_layer_alone_in_rev-vdW-DF2": {"copies_by_their_bonds": {"C to 1 Ru (×4); C to 2 Ru": 1, "C to 1 Ru (×4)": 1}}, "search": "The learned potential PET-MAD began 18 scans and 40 guesses with the bonds half made, tried tops in 112 further arrangements of the spectators, and refined the lowest. DFT tried 3 of its lowest paths, and a lower one may exist. Moves between sites, of the spectators too, are taken to be faster than the step.", "known_errors": ["Against 15 barriers of small molecules on Ru, Rh, Ir and NiAl, derived from measurements (three are those of functionals that match molecular beams, one of them RPBE), the mean absolute error was 0.41 eV (46% of the mean size) in rev-vdW-DF2, 0.50 (55%) in r²SCAN+rVV10, 0.35 (39%) in optB88-vdW and 0.16 (18%) in RPBE. On average rev-vdW-DF2 put the 7 from the gas 0.56 eV (77%) too low, the 5 splittings on the surface 0.29 eV (31%) too low and the 3 recombinations 0.28 eV (22%) too high. In rev-vdW-DF2, 29 differences between them of over 0.2 eV (0.87 on average) were 58% off, and 86% had the right sign. So rev-vdW-DF2 missed our pass mark (0.2 eV and 25%, with differences under 50% off and 85% right in sign). RPBE met it. Trends between faces are barely tested. No measured case had a halogen, a precursor or a large ligand, or was on Mo or a silicide.", "In all 26 whole reactions that were checked against tabulated enthalpies (of metal halides, carbonyls and RuO₄), all four methods put the way from the gaseous precursor to the film too far uphill, by a mean 1.6 to 1.9 eV a molecule (47% to 57% of the mean size). Their spread doesn't show this error, and how it's shared among the steps is unknown.", "That check is of clean faces. Among spectators only two values were checked, water's binding among O on Ru and CO's barrier to burning among O on Rh (with 0.44 of a layer, against the measured 0.5), and the mean absolute error was 0.18 eV (20% of the mean size) in rev-vdW-DF2, 0.33 (37%) in r²SCAN+rVV10, 0.18 (21%) in optB88-vdW and 0.27 (30%) in RPBE. These are too few for a pass.", "A lower arrangement may exist. A fragment that is no step's reactant has seldom had such a start.", "Of 161 random states and tops on covered faces, a search twice as long from another seed found one lower by over 0.1 eV for 29 (18%), by 1.12 eV at most, and only a higher one for 25. It found one for 1 of the 2 that had none.", "In 14 random cases with no spin in the narrower cells, VASP's r²SCAN+rVV10 gave the saddles' heights over their two ends within 0.008 eV of this program's on average (1.0% of their mean size), and 0.04 eV at worst."], "outcome": "The top is a saddle that was converged on DFT's forces, with a negative curvature along its mode. DFT relaxations from its two sides gave the structures before and after it. Those could stop at 0.05 eV/Å, so either may be a shelf and no true minimum.", "top_above_the_reactants_eV": {"covered": {"rev-vdW-DF2": 0.48, "r²SCAN+rVV10": 0.48, "optB88-vdW": 0.61, "RPBE": 0.87, "range": "0.39 eV, 64% of their mean size (0.13 eV without RPBE)"}, "clean": {"rev-vdW-DF2": 0.56, "r²SCAN+rVV10": 0.62, "optB88-vdW": 0.45, "RPBE": 0.01}}, "top_above_the_free_molecule_eV": {"covered": {"rev-vdW-DF2": -2.09, "r²SCAN+rVV10": -2.5, "optB88-vdW": -1.99, "RPBE": 1.2, "range": "3.70 eV, 190% of their mean size (0.51 eV without RPBE)", "signs": "differ, but only by RPBE's"}, "clean": {"rev-vdW-DF2": -2.51, "r²SCAN+rVV10": -3.02, "optB88-vdW": -2.41, "RPBE": 0.31}}, "rise_of_the_top_from_the_clean_face_eV": {"rev-vdW-DF2": 0.42, "r²SCAN+rVV10": 0.53, "optB88-vdW": 0.42, "RPBE": 0.89, "range": "0.47 eV, 83% of their mean size (0.11 eV without RPBE)", "signs": "agree"}, "entrance": "PET-MAD pressed the molecule through the layer onto the slab and lifted it off in several ways, and DFT relaxed only the highest point of the lowest one or two, with the height of its centre held and springs that keep its bonds from stretching far, which can raise it. A point whose layer then moved by over 0.8 Å is passed over, so the easiest way in may be lower. It lay 5.1 Å from the slab, and at -0.25 eV against the free molecule in rev-vdW-DF2. So no clear barrier over the gas was seen, but the potential may hide one further in. The layer moved by up to 0.6 Å in that relaxation, so a point further in may lie higher.", "rates": {"about": "By transition-state theory, at kT/h over the highest in free energy of the top and the two sides, with no tunnelling, diffusion or count of equivalent paths. Where two fragments meet, a constant is per site, and is to be multiplied by both coverages. The adsorbate's atoms vibrate harmonically on a rigid slab, with imaginary modes and those under 50 cm⁻¹ raised to that, which understates the entropy of what is loosely bound. They leave out the layer's own vibrations and the entropy of its arrangements. The products apart have no energy here, so no rise to them is counted.", "°C": [200, 300, 400], "forward": {"rev-vdW-DF2_zero_point_change_to_the_top_eV": -0.2, "rev-vdW-DF2_prefactor_over_the_top_at_300_°C_per_s": "2.1e+12", "log10_rate_constant_per_s": {"rev-vdW-DF2": [9.2, 9.8, 10.2], "r²SCAN+rVV10": [9.2, 9.8, 10.3], "optB88-vdW": [7.9, 8.7, 9.3], "RPBE": [5.1, 6.4, 7.4], "range": [4.1, 3.4, 2.9], "range_without_RPBE": [1.3, 1.1, 1.0]}}, "from_the_gas": {"about": "Of an ideal gas that is trapped at every collision, and then either leaves or takes this step, on 15 sites a nm². It assumes a free way to where the path begins, which may be a ready hole in the layer, so the real chance may be orders of magnitude lower.", "collisions_per_site_and_s_at_10_Pa": [4800.0, 4300.0, 4000.0], "log10_chance_per_collision_if_the_way_in_is_free": {"rev-vdW-DF2": [0.0, 0.0, 0.0], "r²SCAN+rVV10": [0.0, 0.0, 0.0], "optB88-vdW": [0.0, 0.0, 0.0], "RPBE": [-15.2, -13.4, -12.0], "range": [15.2, 13.4, 12.0], "range_without_RPBE": [0.0, 0.0, 0.0]}}}, "in_rev-vdW-DF2": {"apart": {"Ru(EtCp)2*": "Ru to 3 Ru; C to 1 Ru (×5)"}, "along_the_path": {"before": {"eV_against_the_top_on_the_structures_mesh": -0.48, "parting_C10–H11_Å": 1.09, "bonded": "Ru to 3 Ru; C to 1 Ru (×5)"}, "top": {"eV_against_the_top_on_the_structures_mesh": 0.0, "parting_C10–H11_Å": 1.49, "bonded": "Ru to 3 Ru; C to 1 Ru (×6); H to 1 Ru"}, "after": {"eV_against_the_top_on_the_structures_mesh": -0.55, "parting_C10–H11_Å": 2.68, "bonded": "Ru to 3 Ru; H to 1 Ru; C to 1 Ru (×5); H to 3 Ru; C to 2 Ru"}}, "at_the_top": {"bonds_to_the_slab_Å": {"Ru1–Ru(s)": [2.56, 2.61, 2.74], "C10–Ru(s)": [2.15], "H11–Ru(s)": [1.68], "C25–Ru(s)": [2.19], "C26–Ru(s)": [2.39], "C28–Ru(s)": [2.11], "C30–Ru(s)": [2.48], "C32–Ru(s)": [2.21]}, "own_bonds_Å": {"C2–C6": 1.53, "Ru1–C9": 2.23, "C6–C9": 1.5, "Ru1–C10": 2.2, "C9–C10": 1.47, "Ru1–C12": 2.21, "C10–C12": 1.46, "Ru1–C14": 2.25, "C12–C14": 1.42, "Ru1–C16": 2.23, "C9–C16": 1.44, "C14–C16": 1.43, "C18–C22": 1.53, "C22–C25": 1.5, "C25–C26": 1.44, "Ru1–C28": 2.35, "C26–C28": 1.49, "Ru1–H29": 1.85, "C28–H29": 1.18, "C28–C30": 1.46, "C25–C32": 1.44, "C30–C32": 1.44}, "bader_charge_e": -0.59, "bader_charges_e": {"Ru1": 0.33, "C2": 0.03, "C6": 0.06, "C9": -0.08, "C10": -0.24, "C12": -0.11, "C14": -0.11, "C16": -0.12, "C18": 0.03, "C22": 0.06, "C25": -0.09, "C26": -0.14, "C28": -0.2, "C30": -0.11, "C32": -0.12}, "work_function_eV": {"the_layer_alone": 3.96, "with_it": 3.43}, "wavenumbers_cm-1": "788i 50 58 72 75 80 87 116 125 152 157 168 196 204 216 220 222 237 292 293 319 343 343 393 413 417 461 539 556 568 598 623 649 711 719 735 741 765 787 789 790 797 825 833 871 878 938 943 967 975 994 1015 1022 1033 1036 1052 1092 1137 1150 1156 1189 1201 1217 1246 1249 1277 1291 1317 1329 1336 1349 1356 1370 1382 1382 1404 1415 1435 1438 1440 1448 1768 2158 2662 2748 2885 2919 2929 2935 2977 2988 2999 3002 3006 3048 3108 3117 3130 3144", "to_the_nearest_spectators_Å": ["H31–H(l) 1.93", "H3–H(l) 2.37"], "structure_Å": "Ru1 0.00 0.00 1.68; C2 -0.90 -3.41 3.11; H3 -1.11 -4.47 3.32; H4 -1.56 -3.07 2.29; H5 -1.14 -2.83 4.01; C6 0.57 -3.23 2.71; H7 0.81 -3.87 1.82; H8 1.22 -3.66 3.49; C9 1.01 -1.81 2.49; C10 1.79 -1.24 1.37; H11 2.79 -2.14 0.73; C12 2.20 0.08 1.84; H13 2.85 0.76 1.27; C14 1.69 0.32 3.14; H15 1.81 1.23 3.72; C16 0.93 -0.83 3.53; H17 0.42 -0.96 4.48; C18 -2.74 5.38 4.01; H19 -3.55 4.82 4.50; H20 -1.78 4.98 4.38; H21 -2.81 6.43 4.32; C22 -2.82 5.25 2.49; H23 -2.03 5.87 2.01; H24 -3.79 5.68 2.14; C25 -2.69 3.83 2.02; C26 -1.47 3.14 1.72; H27 -0.48 3.62 1.70; C28 -1.65 1.67 1.84; H29 -1.08 1.11 2.71; C30 -3.11 1.53 1.92; H31 -3.62 0.60 2.14; C32 -3.72 2.82 2.04; H33 -4.76 3.00 2.31; Ru(s) 0.70 0.59 -0.90; Ru(s) -1.80 0.75 -0.05; Ru(s) -0.61 -1.64 -0.19; Ru(s) 1.97 -1.79 -0.70; Ru(s) -3.09 3.20 -0.04; H(l) -4.76 -0.84 1.55; H(l) -2.30 -5.50 1.55"}}, "notes": ["In RPBE the reactant lies above the free molecule at this structure, so barriers and rates from that state mean little there."], "doubts": ["Some of these results are doubtful; see the notes after them."], "notes_on_the_results": {"doubts": ["Ru(EtCp)2* has a ring that lies on the surface, and holds its Ru by only one carbon, so it's well on the way to splitting.", "In rev-vdW-DF2 2 of 6 starts of Ru(EtCp)2* didn't stay as they were. The lowest of those became Ru(EtCp)* + (EtCp)*, 0.30 eV below the given state, which may be short-lived.", "Ru(EtCp)2* on the clean face has a ring that lies on the slab, and holds its Ru by only one carbon, so it's well on the way to splitting."]}, "run_times": ["a search for a fragment's layers with the learned potential PET-MAD (260 atoms): 8,901 s on 16 vCPUs (AMD EPYC).", "anneals by molecular dynamics, and relaxations with a learned potential, and not DFT (132 atoms): 104 s on one shared H100.", "relaxations with a learned potential, and not DFT (132 atoms): 2 s on one shared H100.", "rev-vdW-DF2 relaxation of a slab in our DFT code, 4 runs (132 atoms): 481 to 1,185 s each on 16 vCPUs (AMD EPYC).", "rev-vdW-DF2 single point on a slab in our DFT code, with a search for lower electronic states, 4 runs (132 to 165 atoms): 143 to 1,683 s each on 16 vCPUs (AMD EPYC, Intel Xeon).", "a search for a fragment's poses with the learned potential PET-MAD (133 atoms): 1,521 s on 16 vCPUs (AMD EPYC).", "a search for a step's saddles with the learned potential PET-MAD, 2 runs (133 to 165 atoms): 2,207 to 3,363 s each on 16 vCPUs (AMD EPYC).", "a search for a fragment's poses among spectators with the learned potential PET-MAD (165 atoms): 2,425 s on 16 vCPUs (AMD EPYC).", "rev-vdW-DF2 search for a saddle and its ends in our DFT code, with the learned potential PET-MAD choosing the steps (165 atoms): 4,435 s on 16 vCPUs (AMD EPYC).", "r²SCAN+rVV10 single point on a slab in our DFT code, with a search for lower electronic states, 2 runs (132 to 165 atoms): 603 to 645 s each on 16 vCPUs (Intel Xeon).", "optB88-vdW single point on a slab in our DFT code, with a search for lower electronic states, 2 runs (132 to 165 atoms): 103 to 181 s each on 16 vCPUs (AMD EPYC, Intel Xeon).", "RPBE single point on a slab in our DFT code, with a search for lower electronic states, 2 runs (132 to 165 atoms): 110 to 187 s each on 16 vCPUs (Intel Xeon).", "rev-vdW-DF2 force constants of an adsorbate by finite differences in our DFT code, 6 runs (165 atoms): 1,408 to 3,914 s each on 16 vCPUs (AMD EPYC, Intel Xeon)."]}